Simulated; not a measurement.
{"formula": "Hf2WFe5B2", "space_group": "P4/mbm", "property": "magnetic ground state among collinear orders", "method": {"name": "r²SCAN", "program": "dft", "known_error": "On metals of V to Ni other than oxides and halides in our tests, it told rightly whether a magnet has a net moment or is an antiferromagnet in 82 of 96, made strong magnets' net moments 14% too large on average, and gave moments to 13 of 22 that have no magnetic order. Its competing phases and elements may have used any of our builds. Put on one zero, their energies agreed within 0.13 meV per atom in nine of ten, but about one magnetic run in fifty ended in another state."}, "notes": ["The moments are spins alone, and a site's is that within a sphere whose radius is about 0.4 of its atom's shortest bond.", "A label such as Fe1 counts that element's sites, in the structure's order.", "The values with spin–orbit coupling rest on a further run, with no atom moved and the spins started along c. All the others leave it out.", "r²SCAN puts the magnetic metals Cr, Fe and Co too low in energy beside many of their compounds, so one that has been made can seem unstable, most of all where that element is among its competing phases.", "Plain r²SCAN's moments in the antiferromagnetic metals that we tested were about right where the measured ones are large, but 1 to 2 μB too high where those are about 2 μB or less. Plain r²SCAN also gives moments, small or large, to many metals that have no magnetic order."], "caution": "Some of these results are doubtful; see the notes after them.", "structure": {"cell": {"a": 8.828, "c": 2.946}, "sites": [["Hf", "4g", 0.1749, 0.6749, 0], ["W", "2a", 0, 0, 0], ["Fe", "2c", 0, 0.5, 0.5], ["Fe", "8j", 0.0688, 0.2188, 0.5], ["B", "4g", 0.3819, 0.8819, 0]], "relaxed_in": "r²SCAN", "starting_structure": "a calculated one from the Alexandria database"}, "values": {"magnetic_order": "antiferromagnetic", "kind_of_order_is_decided_in_this_method": false, "net_moment_μB_per_formula_unit": 0.0, "site_moments_μB": {"Fe1": [0.43, -0.43], "Fe2": [0.11, -0.11]}, "with_spin_orbit": {"sizes_of_spin_moments_μB": {"Fe": {"from": 0.11, "to": 0.44}}}, "without_it_on_the_same_k_points": {"sizes_of_spin_moments_μB": {"Fe": {"from": 0.11, "to": 0.43}}}, "list_of_orders": [{"order": "the ground state's order (spins opposed in all of the Fe1–Fe1 pairs at 6.24 Å)", "energy_meV_per_magnetic_atom": -1.6}, {"order": "spins opposed in half of the Fe1–Fe1 pairs at 6.24 Å", "energy_meV_per_magnetic_atom": -0.3}, {"order": "parallel spins", "energy_meV_per_magnetic_atom": 0}, {"order": "no moments", "energy_meV_per_magnetic_atom": 8.3}]}, "ground_state": {"method": "r²SCAN", "program": "dft", "energy_above_hull_meV_per_atom": 160}, "notes_on_the_results": {"notes": ["By their coarse meshes of k-points, the list's energies can be several meV off.", "The magnetic order is undecided, since the lowest states are too close to rank with confidence. The values are for one of them. Spins are parallel out to 5.89 Å, and opposed in all of the Fe1–Fe1 pairs at 6.24 Å and in all at 6.90 Å. The spins form alternating (100) layers, 4.4 Å apart. DFT often gives a metal weak moments that the real one lacks, so this one's may not be real.", "This is the lowest state found from 18 collinear starts. The list's distances and energies, per magnetic atom, are from rougher runs with fewer k-points, on the structure relaxed from parallel spins. With the two compared states relaxed and with the full k-points, this state lies 0.8 meV per magnetic atom below parallel spins. The atoms that count as magnetic here are 1/5 of the Fe."]}}